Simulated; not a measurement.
{"formula": "Ca2Ni5Zn12", "space_group": "R-3m", "property": "optical response and colour of a metal", "method": {"name": "r²SCAN", "program": "dft", "known_error": "In our tests on 21 metals, its reflectance near 633 nm missed the measured one by 4 percentage points in the median, but by 19 to 28 in copper, TiN and AuAl₂, and in an earlier test by 38 in VN."}, "notes": ["The spectrum is that of independent particles, without local fields or spin–orbit coupling. The free electrons' damping isn't calculated, but taken as 0.1 eV. The transitions between bands are smeared by 0.1 eV, and their lifetimes, which would smooth peaks and dips, are left out.", "A reflectance is a flat surface's at normal incidence, and the colour is that of its mirror reflection in daylight. They and ε are means over polarisations. The film is free-standing and has that mean ε, and the sunlight is AM1.5G. The sphere is far smaller than the wavelength, and a value for a range is a mean over photon energy. The dip is the lowest clear local minimum from 390 to 750 nm, and its place is only rough.", "The lowest plasmon is taken as the first energy at which ε₁ rises through zero with an ε₂ under 2, or under 5 if that zero is sharp. The strongest peak of energy loss can lie far higher. Over 8 eV ε₁ often grazes zero, so the plasmon can be many eV wide, and another zero could have counted. Its energy hasn't been tested against measurement."], "structure": {"cell": {"a": 8.749, "c": 12.548}, "sites": [["Ca", "6c", 0, 0, 0.3364], ["Ni", "6c", 0, 0, 0.0987], ["Ni", "9d", 0.5, 0, 0.5], ["Zn", "18f", 0.2837, 0, 0], ["Zn", "18h", 0.1573, 0.8427, 0.1825]], "relaxed_in": "r²SCAN", "starting_structure": "a calculated one from the Alexandria database"}, "values": {"unscreened_plasma_energy_of_free_electrons_eV": 3.95, "least_unscreened_plasma_energy_over_polarisations_eV": 3.4, "polarisation_of_plasmon_and_onset": "along c", "lowest_plasmon_eV": 12.51, "interband_onset_eV": null, "reflectance_percent": {"450 nm": 56, "550 nm": 58, "633 nm": 63, "650 nm": 63}, "permittivity_at_633_nm": {"ε1": -8.4, "ε2": 17}, "dip_in_reflectance": {"wavelength_nm": 480, "reflectance_percent": 53}, "interband_ε2": {"0.5 eV": 117, "0.75 eV": 65, "1 eV": 39, "1.25 eV": 32, "1.5 eV": 23, "2 eV": 16, "3 eV": 12, "5 eV": 5.3}, "plasmonic_quality_−ε1/ε2_at_633_nm": 0.51, "colour_CIELAB": {"L*": 81, "a*": 4, "b*": 3, "C*": 5}, "sunlight_absorbed_by_an_opaque_piece_percent": 33, "daylight_through_a_10_nm_film_percent": 29, "width_of_hyperbolic_range_eV": 0.0, "absorption_of_a_small_sphere_in_water_um2_per_um3": {"400 to 700 nm": 18, "700 to 1350 nm": 4.3}, "mean_interband_ε2_from_800_to_2500_nm": 49}, "ground_state": {"method": "r²SCAN", "program": "dft", "energy_above_hull_meV_per_atom": 33, "magnetic_order": "none"}, "notes_on_the_results": {"notes": ["The free electrons' plasma energy is 3.95 eV (3.4 across c and 4.9 along c). The plasmon is given for light polarised along c, where the crystal conducts best. With the transitions between bands, the lowest plasmon lies at 12.51 eV, where that polarisation's ε₁ rises through zero and ε₂, with the free electrons' part, is 0.97.", "For light polarised along c, the ε₂ of the transitions between bands is already over 1 at 0.3 eV, the lowest energy that is looked at, so no onset is given. A clear window, in which it stays under 1 just above the plasmon, is looked for only where the plasmon lies under 5 eV.", "At 633 nm, depending on the polarisation, it reflects 62% across c and 64% along c, a contrast of 2 points.", "The absorption of a small sphere of it in water has no strong, clear peak between 0.5 and 5 eV, but rises to 97 μm² per μm³ by 5 eV. The sphere's plasmon needs ε₁ near −3.5 and a small ε₂."]}, "run_times": {"this_property": ["r²SCAN single point with independent-particle optics (19 atoms, 256 k-points, 249 bands, k·p interpolation between the k-points): 4.0 min on 4 vCPUs (AMD EPYC)."]}}